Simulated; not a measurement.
{"formula": "Rb2NaUCl8", "space_group": "P2/m", "property": "magnetic ground state among collinear orders", "method": {"name": "r²SCAN+U (U = 1 eV on uranium)", "program": "dft", "known_error": "On oxides and halides of Ce and uranium we have tested it on only two measured magnets, which are too few to give its error."}, "notes": ["The moments are spins alone, and a site's is that within a sphere whose radius is about 0.4 of its atom's shortest bond.", "A label such as Cl2 counts that element's sites, in the structure's order.", "The values with spin–orbit coupling rest on a further run, with no atom moved and the spins started along c. All the others leave it out. A small change in an actinide's spin doesn't show that the coupling matters little.", "The moments on uranium are the spins alone, without the orbital moment, which opposes the spin and is usually as large or larger. The real moments on uranium, and their order, may be quite different, or they may vanish.", "In our tests on UO₂, CeO₂ and CeF₃, the gap in r²SCAN+U was about 1 to 3 eV too narrow (against the measured gaps in Chen and Kaltsoyannis, J. Phys. Chem. C 126, 11426, 2022; Lukens et al., Chemical Science, 2023; and Itoh et al., Journal of Luminescence, 2009).", "With spin–orbit coupling a gap in r²SCAN+U is usually too narrow, so it needn't be nearer the real one than the gap without."], "caution": "Some of these results are doubtful; see the notes after them.", "values": {"magnetic_order": "ferromagnetic", "kind_of_order_is_decided_in_this_method": false, "net_moment_μB_per_formula_unit": 1.0, "magnetisation_T": 0.026, "site_moments_μB": {"U": 1.11, "Cl2": -0.03, "Cl3": -0.04}, "with_spin_orbit": {"sizes_of_spin_moments_μB": {"U": 1.02}, "net_spin_moment_μB_per_formula_unit": 0.93}, "without_it_on_the_same_k_points": {"sizes_of_spin_moments_μB": {"U": 1.11}, "net_spin_moment_μB_per_formula_unit": 1.0}}, "structure": {"cell": {"a": 6.321, "b": 9.49, "c": 7.423, "beta": 93.13}, "sites": [["Rb", "2i", 0, 0.2308, 0], ["Na", "1g", 0.5, 0, 0.5], ["U", "1h", 0.5, 0.5, 0.5], ["Cl", "2m", 0.2446, 0, 0.2226], ["Cl", "2n", 0.2769, 0.5, 0.2023], ["Cl", "4o", 0.2686, 0.3091, 0.622]], "relaxed_in": "r²SCAN+U (U = 1 eV on uranium)", "starting_structure": "a calculated one from the Alexandria database"}, "ground_state": {"method": "r²SCAN+U", "program": "dft", "energy_above_hull_meV_per_atom": 92}, "notes_on_the_results": {"notes": ["The lowest orders that were compared lie within 1 meV per magnetic atom of each other, so in this method the crystal would order only below about 10 K, if at all, unless other pairs of spins couple more strongly.", "The magnetic order is undecided, since the lowest states are too close to rank with confidence. One of them has opposed spins and no net moment, and the values are for another.", "This is the lowest state found from 13 collinear starts. With the full k-points, and relaxed only where that promised a gain, the best other state, in which the share of U–U pairs that are opposed is none at 6.32 Å, all at 7.42 Å and none at 9.49 Å, lies within 0.1 meV per U of it.", "The electrons with a U may settle in several states, and this is the lowest that a search found in this cell."]}}